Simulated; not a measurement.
{"formula": "CuAlS2", "space_group": "P-4m2", "property": "spin–orbit splittings at the band edges", "method": {"name": "r²SCAN with spin–orbit coupling", "program": "dft", "known_error": "In our tests on 11 semiconductors with no atom heavier than tellurium, r²SCAN's split-off energies were typically 5% under the measured ones (in Carrier and Wei, arXiv:cond-mat/0403409), while its gaps are usually too narrow, and its spin splittings have had only one test against measurement (Sakano et al., arXiv:1205.3005)."}, "notes": ["The bands, and so the gap, were made self-consistent with spin–orbit coupling, with no atom moved.", "The remaining notes are on the crystal's structure and ground state.", "r²SCAN puts Cu's and Ag's filled d levels too high, so such a compound's gap is typically 0.6 to 1.1 eV too narrow, and can close."], "values": {"r²SCAN_gap_without_the_coupling_eV": 1.96, "r²SCAN_gap_with_the_coupling_eV": 1.93, "valence_top_at": "Γ", "conduction_bottom_at": "Γ", "valence_spin_splitting_meV": 0, "valence_spin_splitting_coefficient_α_eV_Å": 0.07, "conduction_spin_splitting_meV": 0, "conduction_spin_splitting_coefficient_α_eV_Å": "under 0.05"}, "measured": ["Measured on CuAlS2 (I-42d): band gap 3.4 eV.", "Measured on CuAlS2 (I-42d): band gap 3.5 eV (optical absorption and thermoreflectance)."], "structure": {"cell": {"a": 3.709, "c": 5.326}, "sites": [["Cu", "1a", 0, 0, 0], ["Al", "1c", 0.5, 0.5, 0.5], ["S", "2g", 0, 0.5, 0.2529]], "relaxed_in": "r²SCAN", "starting_structure": "a calculated one from the Open Quantum Materials Database"}, "ground_state": {"method": "r²SCAN", "program": "dft", "energy_above_hull_meV_per_atom": 13, "magnetic_order": "none"}, "notes_on_the_results": {"notes": ["Without the coupling, neither edge is a threefold level that lies clear of the other bands, so no split-off energy is given.", "Spins at the valence edge: the band's two branches lie within 1 meV of each other. Near Γ they part by 2αk, with a linear coefficient α of 0.07 eV Å across [0 0 1] and next to nothing along it. The two branches carry next to no spin.", "Spins at the conduction edge: the band's two branches lie within 1 meV of each other. Near Γ they have no splitting that is linear in k, or one with a coefficient under 0.05 eV Å.", "The remaining notes are on the crystal's structure and ground state.", "The crystal lies 13 meV per atom above another structure of this formula, a measured one (COD 9009930) in space group I-42d."]}, "run_times": {"this_property": ["r²SCAN+SOC single point with band energies (4 atoms, 108 k-points, with a search for the band edges over many further k-points): 10 s on 4 vCPUs (AMD EPYC)."]}}